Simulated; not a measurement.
{"formula": "AgMn(PO4)2", "space_group": "C2/m", "property": "Bader charges", "method": {"name": "r²SCAN+U (U = 1.7 eV on Mn), with Bader's analysis of the density", "program": "our DFT code", "known_error": "In our tests on over 100 crystals, our DFT code's and VASP's mean charges of an element differed by 0.01 e in the median, and by about 0.3 e at most, in perchlorates, where our DFT code's match a calculation with all the electrons."}, "notes": ["A Bader charge is not an oxidation state: in a salt it's usually smaller, and in an alloy it also counts how the atoms share the space.", "Our own script averages the atoms' charges, and gives any maximum of the density on a bond between two like atoms of a non-metal or metalloid to those atoms.", "The remaining notes are on the crystal's structure and ground state.", "r²SCAN+U can choose the wrong magnetic order, or give one to a crystal that really has none."], "caution": "The crystal's structure or ground state is in some doubt; see the notes after the results.", "values": {"mean_charges_e": {"Ag": 1.19, "Mn": 2.13, "P": 3.87, "O": -1.38}, "mean_basin_volumes_Å3": {"Ag": 15.7, "Mn": 6.5, "P": 2.9, "O": 13.8}}, "structure": {"cell": {"a": 7.857, "b": 5.169, "c": 6.829, "beta": 93.26}, "sites": [["Ag", "2a", 0, 0, 0], ["Mn", "2c", 0, 0, 0.5], ["P", "4i", 0.3451, 0, 0.2826], ["O", "4i", 0.2299, 0, 0.4546], ["O", "4i", 0.2585, 0, 0.0793], ["O", "8j", 0.0374, 0.2556, 0.7007]], "relaxed_in": "r²SCAN+U (U = 1.7 eV on Mn)", "starting_structure": "a calculated one, made by putting other elements into a structure from the Materials Project or the Crystallography Open Database and relaxing it with the learned potential PET-OMat"}, "ground_state": {"method": "r²SCAN+U", "program": "our DFT code", "energy_above_hull_meV_per_atom": 16, "magnetic_order": "antiferromagnetic"}, "notes_on_the_results": {"notes": ["The remaining notes are on the crystal's structure and ground state.", "The crystal has moments on Ag, which has no U, and in our tests on such compounds the gap in r²SCAN+U was typically a third of HSE06's."]}, "run_times": {"this_property": ["Our DFT code, r²SCAN+U single point with Bader charges (24 atoms, 144 k-points, spin-polarised): 39 s on 16 vCPUs (AMD EPYC)."]}}